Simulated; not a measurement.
{"material": "amorphous Sr₀.₇Ta₀.₃O₁.₄₅ on GaN", "family": "amorphous insulators on GaN and silicon carbide", "design": {"channel": "GaN", "host": "Sr", "guest": "Ta", "share": 0.3, "nitrogen": 0}, "what": "one periodic stack of amorphous Sr₀.₇Ta₀.₃O₁.₄₅ and GaN(0001), with two interfaces", "formula": "Ga120Sr28Ta12H18N120O67", "method": "Quenched from the melt with the learned potential PET-MAD, and partly relaxed in r²SCAN with the channel's inner planes held. The barriers use this stack's line-up, HSE06 edges for the channel, and dielectric-dependent PBE0 edges for the vibrating glass. The channel is two mirrored halves, whose backs are capped with hydrogen and face each other across a gap.", "check_against_measurements": {"summary": "Barriers for holes were compared with 18 photoemission values from three groups, mostly of simple oxides on GaN. A change of insulator within one group's values was 0.63 eV off, against 1.03 eV for predicting no change, but among the metal oxides alone it was hardly better than predicting no change. Barriers for electrons failed the same check (1.6 eV off, no better than no change), and oxynitrides, the interface's own dipole and the other properties are unchecked.", "properties": {"barrier for holes": {"bar": "missed, with an error in a change of 0.63 eV, where 0.5 was allowed and predicting no change gives 1.03", "least_change_taken_as_resolved": "0.65 eV"}}, "failed": {"barrier for electrons": "an error in a change of 1.63 eV, against a bar of 0.50 and 1.60 for predicting no change"}}, "known_limit": "Against 12 measured cases on GaN and SiC, ten of this method's conduction edges were within about 0.8 eV, as often high as low. MgO's was about 3 eV too low, and that of an oxide of Al and Ti 1.5 eV too high. So a change in the barrier for electrons between insulators was no better than predicting none.", "caveats": ["By our own rule, a cell is partly crystallised if its cations' strongest Bragg peak is over half a perfect crystal's. Glassy ones have 0.15 to 0.4 of it, and some lie between.", "The hybrid's gaps of these glasses can miss those of real films by about 2 eV either way. Silica's is 9.9 eV against a measured 8.9 (Afanas'ev and Stesmans, 2000), and MgO's barriers on GaN are 2.3 eV for holes and 0.1 for electrons, against a measured 1.2 and 2.8 (Supardan and colleagues, 2019)."], "quench_ps": 13.8, "partly_crystallised": false, "strongest_bragg_peak_of_the_cations": 0.338, "barriers_ev": {"electrons": 1.837, "holes": 0.504}, "r2scan_gap_at_one_k_point_ev": 1.391, "largest_force_left_ev_angstrom": 0.05, "structure_from_learned_potential": {"lattice_angstrom": [[9.567, 5.524, 0.0], [-9.567, 5.524, 0.0], [0.0, 0.0, 47.854]], "sites_fractional": [["Ga", 0.9972, 0.5063, 0.5862], ["Ga", 0.1659, 0.8346, 0.5752], ["Ga", 0.0014, 0.0016, 0.5871], ["Ga", 0.1611, 0.3289, 0.5859], ["Ga", 0.3319, 0.6682, 0.5904], ["Ga", 0.3304, 0.1687, 0.588], ["Ga", 0.5003, 0.4989, 0.5869], ["Ga", 0.6655, 0.838, 0.5902], ["Ga", 0.4984, 0.9967, 0.5887], ["Ga", 0.6701, 0.3353, 0.5884], ["Ga", 0.8298, 0.663, 0.586], ["Ga", 0.8367, 0.1699, 0.5761], ["N", 0.1677, 0.6671, 0.572], ["N", 0.335, 0.0035, 0.573], ["N", 0.1653, 0.1651, 0.572], ["N", 0.3306, 0.4995, 0.5748], ["N", 0.4979, 0.8313, 0.5742], ["N", 0.501, 0.3305, 0.5739], ["N", 0.6653, 0.671, 0.574], ["N", 0.8348, 1.0, 0.5728], ["N", 0.665, 0.1653, 0.573], ["N", 0.8305, 0.499, 0.5717], ["N", 0.9965, 0.8336, 0.5721], ["N", 0.0009, 0.3417, 0.5715], ["Ga", 0.1676, 0.6636, 0.5311], ["Ga", 0.3372, 0.0041, 0.5314], ["Ga", 0.1669, 0.1663, 0.532], ["Ga", 0.3337, 0.5007, 0.5332], ["Ga", 0.4997, 0.8325, 0.5335], ["Ga", 0.5005, 0.3333, 0.5329], ["Ga", 0.6658, 0.6673, 0.533], ["Ga", 0.8328, 0.9965, 0.5314], ["Ga", 0.6635, 0.1669, 0.5316], ["Ga", 0.8326, 0.4994, 0.5319], ["Ga", 0.9964, 0.8331, 0.5309], ["Ga", 0.0028, 0.3368, 0.5307], ["N", 0.0, 0.5, 0.5187], ["N", 0.1667, 0.8333, 0.5187], ["N", 0.0, 0.0, 0.5187], ["N", 0.1667, 0.3333, 0.5187], ["N", 0.3333, 0.6667, 0.5187], ["N", 0.3333, 0.1667, 0.5187], ["N", 0.5, 0.5, 0.5187], ["N", 0.6667, 0.8333, 0.5187], ["N", 0.5, 0.0, 0.5187], ["N", 0.6667, 0.3333, 0.5187], ["N", 0.8333, 0.6667, 0.5187], ["N", 0.8333, 0.1667, 0.5187], ["Ga", 0.0, 0.5, 0.4778], ["Ga", 0.1667, 0.8333, 0.4778], ["Ga", 0.0, 0.0, 0.4778], ["Ga", 0.1667, 0.3333, 0.4778], ["Ga", 0.3333, 0.6667, 0.4778], ["Ga", 0.3333, 0.1667, 0.4778], ["Ga", 0.5, 0.5, 0.4778], ["Ga", 0.6667, 0.8333, 0.4778], ["Ga", 0.5, 0.0, 0.4778], ["Ga", 0.6667, 0.3333, 0.4778], ["Ga", 0.8333, 0.6667, 0.4778], ["Ga", 0.8333, 0.1667, 0.4778], ["N", 0.1667, 0.6667, 0.4644], ["N", 0.3333, 1.0, 0.4644], ["N", 0.1667, 0.1667, 0.4644], ["N", 0.3333, 0.5, 0.4644], ["N", 0.5, 0.8333, 0.4644], ["N", 0.5, 0.3333, 0.4644], ["N", 0.6667, 0.6667, 0.4644], ["N", 0.8333, 1.0, 0.4644], ["N", 0.6667, 0.1667, 0.4644], ["N", 0.8333, 0.5, 0.4644], ["N", 0.0, 0.8333, 0.4644], ["N", 1.0, 0.3333, 0.4644], ["Ga", 0.1667, 0.6667, 0.4235], ["Ga", 0.3333, 1.0, 0.4235], ["Ga", 0.1667, 0.1667, 0.4235], ["Ga", 0.3333, 0.5, 0.4235], ["Ga", 0.5, 0.8333, 0.4235], ["Ga", 0.5, 0.3333, 0.4235], ["Ga", 0.6667, 0.6667, 0.4235], ["Ga", 0.8333, 1.0, 0.4235], ["Ga", 0.6667, 0.1667, 0.4235], ["Ga", 0.8333, 0.5, 0.4235], ["Ga", 0.0, 0.8333, 0.4235], ["Ga", 1.0, 0.3333, 0.4235], ["N", 0.0, 0.5, 0.4101], ["N", 0.1667, 0.8333, 0.4101], ["N", 0.0, 0.0, 0.4101], ["N", 0.1667, 0.3333, 0.4101], ["N", 0.3333, 0.6667, 0.4101], ["N", 0.3333, 0.1667, 0.4101], ["N", 0.5, 0.5, 0.4101], ["N", 0.6667, 0.8333, 0.4101], ["N", 0.5, 0.0, 0.4101], ["N", 0.6667, 0.3333, 0.4101], ["N", 0.8333, 0.6667, 0.4101], ["N", 0.8333, 0.1667, 0.4101], ["Ga", 0.0, 0.5, 0.3692], ["Ga", 0.1667, 0.8333, 0.3692], ["Ga", 0.0, 0.0, 0.3692], ["Ga", 0.1667, 0.3333, 0.3692], ["Ga", 0.3333, 0.6667, 0.3692], ["Ga", 0.3333, 0.1667, 0.3692], ["Ga", 0.5, 0.5, 0.3692], ["Ga", 0.6667, 0.8333, 0.3692], ["Ga", 0.5, 0.0, 0.3692], ["Ga", 0.6667, 0.3333, 0.3692], ["Ga", 0.8333, 0.6667, 0.3692], ["Ga", 0.8333, 0.1667, 0.3692], ["N", 0.1667, 0.6667, 0.3558], ["N", 0.3333, 1.0, 0.3558], ["N", 0.1667, 0.1667, 0.3558], ["N", 0.3333, 0.5, 0.3558], ["N", 0.5, 0.8333, 0.3558], ["N", 0.5, 0.3333, 0.3558], ["N", 0.6667, 0.6667, 0.3558], ["N", 0.8333, 1.0, 0.3558], ["N", 0.6667, 0.1667, 0.3558], ["N", 0.8333, 0.5, 0.3558], ["N", 0.0, 0.8333, 0.3558], ["N", 1.0, 0.3333, 0.3558], ["H", 0.3333, 1.0, 0.3345], ["H", 0.1667, 0.1667, 0.3345], ["H", 0.3333, 0.5, 0.3345], ["H", 0.5, 0.8333, 0.3345], ["H", 0.6667, 0.6667, 0.3345], ["H", 0.6667, 0.1667, 0.3345], ["H", 0.8333, 0.5, 0.3345], ["H", 0.0, 0.8333, 0.3345], ["H", 1.0, 0.3333, 0.3345], ["Ga", 0.0028, 0.4934, 0.9978], ["Ga", 0.1776, 0.8342, 0.0007], ["Ga", 0.996, 0.9954, 0.0099], ["Ga", 0.1719, 0.3341, 0.9984], ["Ga", 0.3343, 0.6711, 0.0081], ["Ga", 0.3233, 0.1556, 0.9993], ["Ga", 0.5004, 0.5148, 0.9986], ["Ga", 0.6499, 0.8052, 0.9985], ["Ga", 0.5057, 0.0128, 0.9986], ["Ga", 0.6639, 0.3455, 0.9957], ["Ga", 0.8455, 0.6733, 0.9976], ["Ga", 0.8318, 0.1625, 0.9956], ["N", 0.1631, 0.6615, 0.015], ["N", 0.3387, 0.0015, 0.0148], ["N", 0.1633, 0.165, 0.0144], ["N", 0.3337, 0.5038, 0.015], ["N", 0.5039, 0.8406, 0.0125], ["N", 0.4899, 0.3351, 0.0106], ["N", 0.6765, 0.6618, 0.0146], ["N", 0.8212, 0.9864, 0.0113], ["N", 0.6727, 0.1783, 0.0115], ["N", 0.839, 0.5031, 0.0114], ["N", 0.0107, 0.8349, 0.0145], ["N", 0.0006, 0.3252, 0.012], ["Ga", 0.1638, 0.6651, 0.0554], ["Ga", 0.3344, 0.0005, 0.0546], ["Ga", 0.1693, 0.1693, 0.0552], ["Ga", 0.3336, 0.4985, 0.0553], ["Ga", 0.5026, 0.837, 0.0546], ["Ga", 0.4996, 0.3339, 0.0526], ["Ga", 0.6684, 0.6658, 0.0544], ["Ga", 0.8287, 0.9992, 0.0541], ["Ga", 0.6683, 0.1699, 0.0526], ["Ga", 0.8336, 0.4998, 0.0526], ["Ga", 0.0007, 0.8301, 0.0553], ["Ga", 0.9999, 0.3322, 0.0529], ["N", 0.0, 0.5, 0.0676], ["N", 0.1667, 0.8333, 0.0676], ["N", 0.0, 0.0, 0.0676], ["N", 0.1667, 0.3333, 0.0676], ["N", 0.3333, 0.6667, 0.0676], ["N", 0.3333, 0.1667, 0.0676], ["N", 0.5, 0.5, 0.0676], ["N", 0.6667, 0.8333, 0.0676], ["N", 0.5, 0.0, 0.0676], ["N", 0.6667, 0.3333, 0.0676], ["N", 0.8333, 0.6667, 0.0676], ["N", 0.8333, 0.1667, 0.0676], ["Ga", 0.0, 0.5, 0.1085], ["Ga", 0.1667, 0.8333, 0.1085], ["Ga", 0.0, 0.0, 0.1085], ["Ga", 0.1667, 0.3333, 0.1085], ["Ga", 0.3333, 0.6667, 0.1085], ["Ga", 0.3333, 0.1667, 0.1085], ["Ga", 0.5, 0.5, 0.1085], ["Ga", 0.6667, 0.8333, 0.1085], ["Ga", 0.5, 0.0, 0.1085], ["Ga", 0.6667, 0.3333, 0.1085], ["Ga", 0.8333, 0.6667, 0.1085], ["Ga", 0.8333, 0.1667, 0.1085], ["N", 0.1667, 0.6667, 0.1219], ["N", 0.3333, 1.0, 0.1219], ["N", 0.1667, 0.1667, 0.1219], ["N", 0.3333, 0.5, 0.1219], ["N", 0.5, 0.8333, 0.1219], ["N", 0.5, 0.3333, 0.1219], ["N", 0.6667, 0.6667, 0.1219], ["N", 0.8333, 1.0, 0.1219], ["N", 0.6667, 0.1667, 0.1219], ["N", 0.8333, 0.5, 0.1219], ["N", 0.0, 0.8333, 0.1219], ["N", 1.0, 0.3333, 0.1219], ["Ga", 0.1667, 0.6667, 0.1628], ["Ga", 0.3333, 1.0, 0.1628], ["Ga", 0.1667, 0.1667, 0.1628], ["Ga", 0.3333, 0.5, 0.1628], ["Ga", 0.5, 0.8333, 0.1628], ["Ga", 0.5, 0.3333, 0.1628], ["Ga", 0.6667, 0.6667, 0.1628], ["Ga", 0.8333, 1.0, 0.1628], ["Ga", 0.6667, 0.1667, 0.1628], ["Ga", 0.8333, 0.5, 0.1628], ["Ga", 0.0, 0.8333, 0.1628], ["Ga", 1.0, 0.3333, 0.1628], ["N", 0.0, 0.5, 0.1762], ["N", 0.1667, 0.8333, 0.1762], ["N", 0.0, 0.0, 0.1762], ["N", 0.1667, 0.3333, 0.1762], ["N", 0.3333, 0.6667, 0.1762], ["N", 0.3333, 0.1667, 0.1762], ["N", 0.5, 0.5, 0.1762], ["N", 0.6667, 0.8333, 0.1762], ["N", 0.5, 0.0, 0.1762], ["N", 0.6667, 0.3333, 0.1762], ["N", 0.8333, 0.6667, 0.1762], ["N", 0.8333, 0.1667, 0.1762], ["Ga", 0.0, 0.5, 0.2171], ["Ga", 0.1667, 0.8333, 0.2171], ["Ga", 0.0, 0.0, 0.2171], ["Ga", 0.1667, 0.3333, 0.2171], ["Ga", 0.3333, 0.6667, 0.2171], ["Ga", 0.3333, 0.1667, 0.2171], ["Ga", 0.5, 0.5, 0.2171], ["Ga", 0.6667, 0.8333, 0.2171], ["Ga", 0.5, 0.0, 0.2171], ["Ga", 0.6667, 0.3333, 0.2171], ["Ga", 0.8333, 0.6667, 0.2171], ["Ga", 0.8333, 0.1667, 0.2171], ["N", 0.1667, 0.6667, 0.2305], ["N", 0.3333, 1.0, 0.2305], ["N", 0.1667, 0.1667, 0.2305], ["N", 0.3333, 0.5, 0.2305], ["N", 0.5, 0.8333, 0.2305], ["N", 0.5, 0.3333, 0.2305], ["N", 0.6667, 0.6667, 0.2305], ["N", 0.8333, 1.0, 0.2305], ["N", 0.6667, 0.1667, 0.2305], ["N", 0.8333, 0.5, 0.2305], ["N", 0.0, 0.8333, 0.2305], ["N", 1.0, 0.3333, 0.2305], ["H", 0.3333, 1.0, 0.2518], ["H", 0.1667, 0.1667, 0.2518], ["H", 0.3333, 0.5, 0.2518], ["H", 0.5, 0.8333, 0.2518], ["H", 0.6667, 0.6667, 0.2518], ["H", 0.6667, 0.1667, 0.2518], ["H", 0.8333, 0.5, 0.2518], ["H", 0.0, 0.8333, 0.2518], ["H", 1.0, 0.3333, 0.2518], ["O", 0.3887, 0.8486, 0.919], ["Ta", 0.9246, 0.5165, 0.7649], ["Sr", 0.2809, 0.8038, 0.7956], ["O", 0.3125, 0.8847, 0.6818], ["O", 0.7878, 0.8992, 0.7935], ["O", 0.6674, 0.3231, 0.8479], ["Ta", 0.4261, 0.6146, 0.7428], ["O", 0.8465, 0.5562, 0.9019], ["Sr", 0.526, 0.3113, 0.8069], ["O", 0.0045, 0.1708, 0.6728], ["O", 0.2834, 0.3477, 0.663], ["O", 0.6533, 0.3921, 0.9592], ["O", 0.5713, 0.5719, 0.7423], ["Ta", 0.1312, 0.1472, 0.6485], ["O", 0.1658, 0.5864, 0.8972], ["O", 0.4573, 0.7559, 0.7185], ["O", 0.3059, 0.6737, 0.6277], ["Ta", 0.4909, 0.4571, 0.6632], ["O", 0.0321, 0.491, 0.9605], ["O", 0.4048, 0.1167, 0.9088], ["O", 0.7774, 0.4708, 0.7894], ["O", 0.9536, 0.8465, 0.8542], ["O", 0.5066, 0.0394, 0.9607], ["Sr", 0.4349, 0.461, 0.8601], ["Sr", 0.034, 0.0551, 0.8178], ["O", 0.0041, 0.9853, 0.6256], ["O", 0.8457, 0.6528, 0.6232], ["O", 0.0486, 0.0653, 0.8912], ["O", 0.7975, 0.8758, 0.915], ["O", 0.6408, 0.0804, 0.6839], ["Sr", 0.0356, 0.6694, 0.931], ["O", 0.4612, 0.314, 0.6916], ["Ta", 0.5452, 0.2437, 0.8798], ["Sr", 0.016, 0.988, 0.942], ["Ta", 0.8526, 0.5073, 0.6509], ["O", 0.1247, 0.0403, 0.7408], ["O", 0.2271, 0.8116, 0.9654], ["Ta", 0.8263, 0.8755, 0.8757], ["O", 0.6899, 0.5, 0.6692], ["Sr", 0.8213, 0.3368, 0.931], ["Ta", 0.7487, 0.0416, 0.7852], ["O", 0.2287, 0.7879, 0.8481], ["O", 0.2404, 0.224, 0.7877], ["O", 0.2969, 0.1562, 0.6255], ["Ta", 0.1767, 0.6085, 0.8591], ["O", 0.9042, 0.1985, 0.8003], ["Sr", 0.8006, 0.7839, 0.6555], ["Ta", 0.2594, 0.0752, 0.7681], ["Sr", 0.4056, 0.3032, 0.9386], ["O", 0.687, 0.8772, 0.6273], ["Ta", 0.3329, 0.9598, 0.9373], ["O", 0.7137, 0.3403, 0.6255], ["O", 0.9739, 0.6755, 0.6716], ["O", 0.5577, 0.402, 0.8962], ["Sr", 0.1874, 0.4138, 0.797], ["O", 0.8867, 0.7402, 0.9618], ["O", 0.9276, 0.6678, 0.7478], ["O", 0.0027, 0.4939, 0.8439], ["O", 0.7255, 0.0554, 0.7475], ["Sr", 0.8224, 0.5737, 0.854], ["O", 0.314, 0.5826, 0.8405], ["O", 0.2755, 0.3785, 0.9029], ["O", 0.4138, 0.6695, 0.7792], ["O", 0.2728, 0.0893, 0.963], ["O", 0.8917, 0.3815, 0.6703], ["Sr", 0.2355, 0.2466, 0.7126], ["O", 0.2455, 0.3547, 0.9639], ["Sr", 0.1715, 0.811, 0.6421], ["O", 0.824, 0.1348, 0.9584], ["O", 0.0964, 0.5644, 0.7808], ["Sr", 0.4899, 0.9825, 0.7265], ["Sr", 0.7618, 0.1459, 0.6417], ["O", 0.3937, 0.1986, 0.8543], ["Sr", 0.5604, 0.7582, 0.8257], ["O", 0.5105, 0.483, 0.6245], ["Sr", 0.6386, 0.4059, 0.7251], ["Sr", 0.1156, 0.8427, 0.7132], ["Sr", 0.8578, 0.2069, 0.7086], ["Sr", 0.7007, 0.6125, 0.9288], ["O", 0.1969, 0.972, 0.8023], ["O", 0.0073, 0.5351, 0.6239], ["O", 0.0942, 0.2747, 0.6211], ["Sr", 0.4859, 0.8232, 0.6631], ["O", 0.532, 0.6283, 0.6755], ["O", 0.5358, 0.6588, 0.9694], ["O", 0.501, 0.0105, 0.6258], ["O", 0.5778, 0.5455, 0.8175], ["Ta", 0.1054, 0.2543, 0.8858], ["Sr", 0.2656, 0.5562, 0.9393], ["Sr", 0.2052, 0.97, 0.8707], ["O", 0.9602, 0.2769, 0.8964], ["O", 0.2579, 0.4533, 0.7354], ["Sr", 0.4445, 0.1211, 0.6624], ["O", 0.1653, 0.0443, 0.6755], ["O", 0.6619, 0.1713, 0.8931], ["Sr", 0.7384, 0.6699, 0.7793], ["O", 0.8521, 0.38, 0.7376], ["O", 0.5804, 0.9844, 0.8033], ["O", 0.7932, 0.9948, 0.8545], ["O", 0.4499, 0.2062, 0.7565], ["Sr", 0.645, 0.9838, 0.9257], ["O", 0.2812, 0.9172, 0.7529], ["Sr", 0.8307, 0.2393, 0.8509], ["O", 0.6636, 0.705, 0.8694], ["O", 0.1275, 0.2798, 0.8474], ["O", 0.1543, 0.9045, 0.9188], ["Sr", 0.1404, 0.4592, 0.6541]]}, "structure_after_r2scan": {"lattice_angstrom": [[9.567, 5.524, 0.0], [-9.567, 5.524, 0.0], [0.0, 0.0, 47.854]], "sites_fractional": [["Ga", 0.9965, 0.5056, 0.5864], ["Ga", 0.1654, 0.8348, 0.5757], ["Ga", 0.0008, 0.0012, 0.5874], ["Ga", 0.1603, 0.3278, 0.5862], ["Ga", 0.3315, 0.6671, 0.5905], ["Ga", 0.33, 0.1692, 0.5882], ["Ga", 0.4999, 0.4983, 0.5872], ["Ga", 0.6647, 0.8372, 0.5905], ["Ga", 0.497, 0.996, 0.589], ["Ga", 0.6697, 0.3348, 0.5883], ["Ga", 0.8288, 0.6618, 0.5863], ["Ga", 0.837, 0.1697, 0.5771], ["N", 0.1672, 0.6671, 0.5722], ["N", 0.3345, 0.0037, 0.5731], ["N", 0.1645, 0.1644, 0.5721], ["N", 0.3302, 0.4985, 0.5748], ["N", 0.4974, 0.831, 0.5743], ["N", 0.5008, 0.3306, 0.5739], ["N", 0.6648, 0.6702, 0.5741], ["N", 0.8344, 0.9996, 0.573], ["N", 0.6647, 0.1644, 0.5732], ["N", 0.8304, 0.4987, 0.5717], ["N", 0.9957, 0.833, 0.5723], ["N", 0.0007, 0.3414, 0.5716], ["Ga", 0.1676, 0.6638, 0.5314], ["Ga", 0.3371, 0.0042, 0.5317], ["Ga", 0.1668, 0.1664, 0.5322], ["Ga", 0.3336, 0.5005, 0.5334], ["Ga", 0.4997, 0.8325, 0.5337], ["Ga", 0.5004, 0.3334, 0.5331], ["Ga", 0.6656, 0.6673, 0.5332], ["Ga", 0.8328, 0.9967, 0.5318], ["Ga", 0.6638, 0.1667, 0.5319], ["Ga", 0.8325, 0.4995, 0.532], ["Ga", 0.9963, 0.833, 0.5312], ["Ga", 0.0026, 0.3366, 0.531], ["N", 0.0, 0.5, 0.5187], ["N", 0.1667, 0.8333, 0.5187], ["N", 0.0, 0.0, 0.5187], ["N", 0.1667, 0.3333, 0.5187], ["N", 0.3333, 0.6667, 0.5187], ["N", 0.3333, 0.1667, 0.5187], ["N", 0.5, 0.5, 0.5187], ["N", 0.6667, 0.8333, 0.5187], ["N", 0.5, 0.0, 0.5187], ["N", 0.6667, 0.3333, 0.5187], ["N", 0.8333, 0.6667, 0.5187], ["N", 0.8333, 0.1667, 0.5187], ["Ga", 0.0, 0.5, 0.4778], ["Ga", 0.1667, 0.8333, 0.4778], ["Ga", 0.0, 0.0, 0.4778], ["Ga", 0.1667, 0.3333, 0.4778], ["Ga", 0.3333, 0.6667, 0.4778], ["Ga", 0.3333, 0.1667, 0.4778], ["Ga", 0.5, 0.5, 0.4778], ["Ga", 0.6667, 0.8333, 0.4778], ["Ga", 0.5, 0.0, 0.4778], ["Ga", 0.6667, 0.3333, 0.4778], ["Ga", 0.8333, 0.6667, 0.4778], ["Ga", 0.8333, 0.1667, 0.4778], ["N", 0.1667, 0.6667, 0.4644], ["N", 0.3333, 1.0, 0.4644], ["N", 0.1667, 0.1667, 0.4644], ["N", 0.3333, 0.5, 0.4644], ["N", 0.5, 0.8333, 0.4644], ["N", 0.5, 0.3333, 0.4644], ["N", 0.6667, 0.6667, 0.4644], ["N", 0.8333, 1.0, 0.4644], ["N", 0.6667, 0.1667, 0.4644], ["N", 0.8333, 0.5, 0.4644], ["N", 0.0, 0.8333, 0.4644], ["N", 1.0, 0.3333, 0.4644], ["Ga", 0.1667, 0.6667, 0.4235], ["Ga", 0.3333, 1.0, 0.4235], ["Ga", 0.1667, 0.1667, 0.4235], ["Ga", 0.3333, 0.5, 0.4235], ["Ga", 0.5, 0.8333, 0.4235], ["Ga", 0.5, 0.3333, 0.4235], ["Ga", 0.6667, 0.6667, 0.4235], ["Ga", 0.8333, 1.0, 0.4235], ["Ga", 0.6667, 0.1667, 0.4235], ["Ga", 0.8333, 0.5, 0.4235], ["Ga", 0.0, 0.8333, 0.4235], ["Ga", 1.0, 0.3333, 0.4235], ["N", 0.0, 0.5, 0.4101], ["N", 0.1667, 0.8333, 0.4101], ["N", 0.0, 0.0, 0.4101], ["N", 0.1667, 0.3333, 0.4101], ["N", 0.3333, 0.6667, 0.4101], ["N", 0.3333, 0.1667, 0.4101], ["N", 0.5, 0.5, 0.4101], ["N", 0.6667, 0.8333, 0.4101], ["N", 0.5, 0.0, 0.4101], ["N", 0.6667, 0.3333, 0.4101], ["N", 0.8333, 0.6667, 0.4101], ["N", 0.8333, 0.1667, 0.4101], ["Ga", 0.0, 0.5, 0.3692], ["Ga", 0.1667, 0.8333, 0.3692], ["Ga", 0.0, 0.0, 0.3692], ["Ga", 0.1667, 0.3333, 0.3692], ["Ga", 0.3333, 0.6667, 0.3692], ["Ga", 0.3333, 0.1667, 0.3692], ["Ga", 0.5, 0.5, 0.3692], ["Ga", 0.6667, 0.8333, 0.3692], ["Ga", 0.5, 0.0, 0.3692], ["Ga", 0.6667, 0.3333, 0.3692], ["Ga", 0.8333, 0.6667, 0.3692], ["Ga", 0.8333, 0.1667, 0.3692], ["N", 0.1667, 0.6667, 0.3558], ["N", 0.3333, 1.0, 0.3558], ["N", 0.1667, 0.1667, 0.3558], ["N", 0.3333, 0.5, 0.3558], ["N", 0.5, 0.8333, 0.3558], ["N", 0.5, 0.3333, 0.3558], ["N", 0.6667, 0.6667, 0.3558], ["N", 0.8333, 1.0, 0.3558], ["N", 0.6667, 0.1667, 0.3558], ["N", 0.8333, 0.5, 0.3558], ["N", 0.0, 0.8333, 0.3558], ["N", 1.0, 0.3333, 0.3558], ["H", 0.3333, 1.0, 0.3345], ["H", 0.1667, 0.1667, 0.3345], ["H", 0.3333, 0.5, 0.3345], ["H", 0.5, 0.8333, 0.3345], ["H", 0.6667, 0.6667, 0.3345], ["H", 0.6667, 0.1667, 0.3345], ["H", 0.8333, 0.5, 0.3345], ["H", 0.0, 0.8333, 0.3345], ["H", 1.0, 0.3333, 0.3345], ["Ga", 0.0062, 0.4931, 0.9978], ["Ga", 0.1758, 0.8336, 0.0011], ["Ga", 0.9959, 0.9969, 0.0097], ["Ga", 0.1813, 0.3406, 0.9997], ["Ga", 0.3344, 0.6754, 0.0075], ["Ga", 0.3246, 0.1549, 0.999], ["Ga", 0.484, 0.5065, 0.9959], ["Ga", 0.6473, 0.8045, 0.9985], ["Ga", 0.5063, 0.0126, 0.9992], ["Ga", 0.6644, 0.3442, 0.996], ["Ga", 0.8423, 0.6694, 0.9975], ["Ga", 0.8329, 0.1614, 0.9962], ["N", 0.162, 0.6622, 0.0152], ["N", 0.338, 0.0006, 0.0149], ["N", 0.1648, 0.1659, 0.0139], ["N", 0.3339, 0.5102, 0.0164], ["N", 0.5043, 0.8424, 0.0133], ["N", 0.4903, 0.3334, 0.0106], ["N", 0.6702, 0.6559, 0.0133], ["N", 0.8209, 0.9857, 0.0118], ["N", 0.674, 0.1779, 0.0117], ["N", 0.8405, 0.5013, 0.0114], ["N", 0.0084, 0.835, 0.0141], ["N", 0.0039, 0.3245, 0.012], ["Ga", 0.164, 0.665, 0.0553], ["Ga", 0.3346, 0.0007, 0.0546], ["Ga", 0.1696, 0.1694, 0.055], ["Ga", 0.3344, 0.5002, 0.0558], ["Ga", 0.5024, 0.8369, 0.0547], ["Ga", 0.4997, 0.3343, 0.0521], ["Ga", 0.6672, 0.6642, 0.0534], ["Ga", 0.8282, 0.9987, 0.0541], ["Ga", 0.6683, 0.17, 0.0526], ["Ga", 0.8339, 0.4995, 0.0525], ["Ga", 0.0004, 0.8301, 0.055], ["Ga", 0.0004, 0.3322, 0.0529], ["N", 0.0, 0.5, 0.0676], ["N", 0.1667, 0.8333, 0.0676], ["N", 0.0, 0.0, 0.0676], ["N", 0.1667, 0.3333, 0.0676], ["N", 0.3333, 0.6667, 0.0676], ["N", 0.3333, 0.1667, 0.0676], ["N", 0.5, 0.5, 0.0676], ["N", 0.6667, 0.8333, 0.0676], ["N", 0.5, 0.0, 0.0676], ["N", 0.6667, 0.3333, 0.0676], ["N", 0.8333, 0.6667, 0.0676], ["N", 0.8333, 0.1667, 0.0676], ["Ga", 0.0, 0.5, 0.1085], ["Ga", 0.1667, 0.8333, 0.1085], ["Ga", 0.0, 0.0, 0.1085], ["Ga", 0.1667, 0.3333, 0.1085], ["Ga", 0.3333, 0.6667, 0.1085], ["Ga", 0.3333, 0.1667, 0.1085], ["Ga", 0.5, 0.5, 0.1085], ["Ga", 0.6667, 0.8333, 0.1085], ["Ga", 0.5, 0.0, 0.1085], ["Ga", 0.6667, 0.3333, 0.1085], ["Ga", 0.8333, 0.6667, 0.1085], ["Ga", 0.8333, 0.1667, 0.1085], ["N", 0.1667, 0.6667, 0.1219], ["N", 0.3333, 1.0, 0.1219], ["N", 0.1667, 0.1667, 0.1219], ["N", 0.3333, 0.5, 0.1219], ["N", 0.5, 0.8333, 0.1219], ["N", 0.5, 0.3333, 0.1219], ["N", 0.6667, 0.6667, 0.1219], ["N", 0.8333, 1.0, 0.1219], ["N", 0.6667, 0.1667, 0.1219], ["N", 0.8333, 0.5, 0.1219], ["N", 0.0, 0.8333, 0.1219], ["N", 1.0, 0.3333, 0.1219], ["Ga", 0.1667, 0.6667, 0.1628], ["Ga", 0.3333, 1.0, 0.1628], ["Ga", 0.1667, 0.1667, 0.1628], ["Ga", 0.3333, 0.5, 0.1628], ["Ga", 0.5, 0.8333, 0.1628], ["Ga", 0.5, 0.3333, 0.1628], ["Ga", 0.6667, 0.6667, 0.1628], ["Ga", 0.8333, 1.0, 0.1628], ["Ga", 0.6667, 0.1667, 0.1628], ["Ga", 0.8333, 0.5, 0.1628], ["Ga", 0.0, 0.8333, 0.1628], ["Ga", 1.0, 0.3333, 0.1628], ["N", 0.0, 0.5, 0.1762], ["N", 0.1667, 0.8333, 0.1762], ["N", 0.0, 0.0, 0.1762], ["N", 0.1667, 0.3333, 0.1762], ["N", 0.3333, 0.6667, 0.1762], ["N", 0.3333, 0.1667, 0.1762], ["N", 0.5, 0.5, 0.1762], ["N", 0.6667, 0.8333, 0.1762], ["N", 0.5, 0.0, 0.1762], ["N", 0.6667, 0.3333, 0.1762], ["N", 0.8333, 0.6667, 0.1762], ["N", 0.8333, 0.1667, 0.1762], ["Ga", 0.0, 0.5, 0.2171], ["Ga", 0.1667, 0.8333, 0.2171], ["Ga", 0.0, 0.0, 0.2171], ["Ga", 0.1667, 0.3333, 0.2171], ["Ga", 0.3333, 0.6667, 0.2171], ["Ga", 0.3333, 0.1667, 0.2171], ["Ga", 0.5, 0.5, 0.2171], ["Ga", 0.6667, 0.8333, 0.2171], ["Ga", 0.5, 0.0, 0.2171], ["Ga", 0.6667, 0.3333, 0.2171], ["Ga", 0.8333, 0.6667, 0.2171], ["Ga", 0.8333, 0.1667, 0.2171], ["N", 0.1667, 0.6667, 0.2305], ["N", 0.3333, 1.0, 0.2305], ["N", 0.1667, 0.1667, 0.2305], ["N", 0.3333, 0.5, 0.2305], ["N", 0.5, 0.8333, 0.2305], ["N", 0.5, 0.3333, 0.2305], ["N", 0.6667, 0.6667, 0.2305], ["N", 0.8333, 1.0, 0.2305], ["N", 0.6667, 0.1667, 0.2305], ["N", 0.8333, 0.5, 0.2305], ["N", 0.0, 0.8333, 0.2305], ["N", 1.0, 0.3333, 0.2305], ["H", 0.3333, 1.0, 0.2518], ["H", 0.1667, 0.1667, 0.2518], ["H", 0.3333, 0.5, 0.2518], ["H", 0.5, 0.8333, 0.2518], ["H", 0.6667, 0.6667, 0.2518], ["H", 0.6667, 0.1667, 0.2518], ["H", 0.8333, 0.5, 0.2518], ["H", 0.0, 0.8333, 0.2518], ["H", 1.0, 0.3333, 0.2518], ["O", 0.3918, 0.8343, 0.9212], ["Ta", 0.9232, 0.5057, 0.7663], ["Sr", 0.284, 0.7964, 0.7956], ["O", 0.3054, 0.873, 0.6817], ["O", 0.7913, 0.8901, 0.7939], ["O", 0.6721, 0.3121, 0.8479], ["Ta", 0.4295, 0.6097, 0.7426], ["O", 0.8543, 0.5473, 0.9015], ["Sr", 0.532, 0.3002, 0.8069], ["O", 0.0027, 0.167, 0.6733], ["O", 0.2792, 0.3457, 0.6632], ["O", 0.6584, 0.385, 0.9589], ["O", 0.5754, 0.5683, 0.7416], ["Ta", 0.1296, 0.1452, 0.6488], ["O", 0.1764, 0.5753, 0.8967], ["O", 0.4531, 0.7492, 0.7186], ["O", 0.3031, 0.6695, 0.6277], ["Ta", 0.4867, 0.4526, 0.6634], ["O", 0.0478, 0.4851, 0.9611], ["O", 0.4085, 0.1041, 0.9087], ["O", 0.79, 0.4733, 0.7933], ["O", 0.9551, 0.8371, 0.8537], ["O", 0.5075, 0.0362, 0.9612], ["Sr", 0.4342, 0.4467, 0.8599], ["Sr", 0.039, 0.0476, 0.8174], ["O", 0.0026, 0.983, 0.6257], ["O", 0.8415, 0.6497, 0.6234], ["O", 0.0482, 0.0525, 0.8914], ["O", 0.7989, 0.8633, 0.9149], ["O", 0.6336, 0.0783, 0.6847], ["Sr", 0.0449, 0.6568, 0.9304], ["O", 0.4554, 0.3103, 0.6919], ["Ta", 0.5492, 0.232, 0.8794], ["Sr", 0.0172, 0.9665, 0.9418], ["Ta", 0.8485, 0.503, 0.6508], ["O", 0.1285, 0.0324, 0.7405], ["O", 0.2276, 0.8088, 0.9662], ["Ta", 0.8281, 0.8646, 0.8756], ["O", 0.6855, 0.4929, 0.6692], ["Sr", 0.8271, 0.3279, 0.9307], ["Ta", 0.7546, 0.0333, 0.7849], ["O", 0.2286, 0.7758, 0.848], ["O", 0.2449, 0.2162, 0.7869], ["O", 0.2964, 0.1583, 0.6257], ["Ta", 0.1802, 0.5968, 0.8586], ["O", 0.9117, 0.1895, 0.7997], ["Sr", 0.7992, 0.7806, 0.656], ["Ta", 0.2636, 0.0676, 0.7678], ["Sr", 0.4153, 0.2931, 0.9381], ["O", 0.6848, 0.8747, 0.6276], ["Ta", 0.3363, 0.9508, 0.9375], ["O", 0.7131, 0.3378, 0.6252], ["O", 0.9697, 0.6705, 0.6716], ["O", 0.5613, 0.3903, 0.8957], ["Sr", 0.1945, 0.4069, 0.7957], ["O", 0.8898, 0.7255, 0.9612], ["O", 0.9198, 0.6507, 0.7476], ["O", 0.0054, 0.4809, 0.8441], ["O", 0.7307, 0.0411, 0.7469], ["Sr", 0.8277, 0.5638, 0.8529], ["O", 0.3185, 0.5737, 0.8399], ["O", 0.2747, 0.3619, 0.905], ["O", 0.4238, 0.667, 0.779], ["O", 0.2711, 0.0835, 0.9628], ["O", 0.8868, 0.3775, 0.6707], ["Sr", 0.2288, 0.2402, 0.7129], ["O", 0.3067, 0.3848, 0.9694], ["Sr", 0.1681, 0.8028, 0.6419], ["O", 0.8269, 0.1314, 0.959], ["O", 0.0998, 0.5581, 0.7802], ["Sr", 0.4932, 0.9777, 0.7281], ["Sr", 0.7523, 0.1398, 0.6422], ["O", 0.3975, 0.1861, 0.854], ["Sr", 0.5647, 0.7514, 0.8262], ["O", 0.5078, 0.4819, 0.6247], ["Sr", 0.6404, 0.4009, 0.7239], ["Sr", 0.1127, 0.8304, 0.7139], ["Sr", 0.8541, 0.2025, 0.7089], ["Sr", 0.7072, 0.6015, 0.9275], ["O", 0.2013, 0.9652, 0.8021], ["O", 0.0055, 0.5327, 0.6241], ["O", 0.0906, 0.2719, 0.6211], ["Sr", 0.4809, 0.8164, 0.6637], ["O", 0.5302, 0.6234, 0.6763], ["O", 0.5331, 0.6748, 0.969], ["O", 0.4952, 0.0065, 0.6262], ["O", 0.5753, 0.5328, 0.8176], ["Ta", 0.1071, 0.242, 0.8865], ["Sr", 0.2895, 0.5624, 0.9388], ["Sr", 0.2069, 0.9593, 0.8702], ["O", 0.9615, 0.2647, 0.8964], ["O", 0.26, 0.4462, 0.7375], ["Sr", 0.4339, 0.1115, 0.6638], ["O", 0.1667, 0.0435, 0.6753], ["O", 0.6646, 0.1601, 0.8934], ["Sr", 0.7377, 0.6603, 0.7797], ["O", 0.8389, 0.3609, 0.7407], ["O", 0.5885, 0.9825, 0.8031], ["O", 0.7887, 0.9804, 0.8548], ["O", 0.4557, 0.1948, 0.7567], ["Sr", 0.6489, 0.9722, 0.9268], ["O", 0.2811, 0.9071, 0.7529], ["Sr", 0.8338, 0.2273, 0.8507], ["O", 0.6662, 0.6925, 0.8698], ["O", 0.1348, 0.2694, 0.8482], ["O", 0.1583, 0.8916, 0.9184], ["Sr", 0.1355, 0.4548, 0.6543]]}, "definitions": "The barrier for holes is the channel's valence edge less the insulator's, and that for electrons is the insulator's conduction edge less the channel's. By our own rule, the glass's valence edge passes over one filled level for every 20 anions, which in oxides usually puts it 0.2 to 0.7 eV under the highest, and with nitrogen can put it further. Its conduction edge passes over up to as many empty levels that are spread over fewer than ten atoms.", "run_times": ["r²SCAN and HSE06 on the channel's crystal (4 atoms): 11 s on 16 vCPUs (Intel Xeon).", "melt, quench and vibrations of the glass with PET-MAD, 6 runs (98 atoms): 1,728 to 2,597 s each on 4 vCPUs (AMD EPYC).", "r²SCAN relaxation of the glass in the DFT code, 6 runs (98 atoms): 330 to 1,029 s each on 16 vCPUs (AMD EPYC, Intel Xeon).", "levels of the glass in the DFT code, once with HSE06 and twice with dielectric-dependent PBE0, 6 runs (98 atoms): 235 to 674 s each on 16 vCPUs (AMD EPYC, Intel Xeon).", "melt and quench of the insulator on the channel with PET-MAD, 10 runs (275 atoms): 789 to 1,311 s each on 16 vCPUs (AMD EPYC, Intel Xeon).", "r²SCAN relaxation of the stack in the DFT code, 10 runs (365 atoms): 543 to 1,042 s each on 16 vCPUs (AMD EPYC, Intel Xeon)."]}